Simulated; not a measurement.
{"formula": "Ca2Ge3O8", "space_group": "C2/m", "property": "Seebeck coefficient against doping and temperature", "of": {"carriers": "electrons"}, "method": {"name": "Boltzmann equation at a constant relaxation time, on r²SCAN's bands with spin–orbit coupling", "program": "The DFT code and BoltzTraP2 26.3.1"}, "notes": ["BoltzTraP2 interpolated the bands from 334 k-points that symmetry leaves distinct, and misses further points near the edges by about 1 meV.", "Each mass is that of one parabolic band with as many electrons and the same conductivity or Seebeck coefficient.", "The values without an axis are for grains of all orientations side by side. In so low a symmetry the axes are the conductivity's principal ones, which are found anew at each doping and temperature.", "While one sign of carrier conducts, the coefficient depends on how the relaxation time changes with energy, and not on its length. The second set of values has scattering in proportion to the density of states, which in doped crystals missed measurements by more, nearly always falling short, and sometimes had the wrong sign.", "The highest power factor is sought among the dopings of 10¹⁷ to 10²¹ per cm³ that give the coefficient the carriers' own sign, and leave the Fermi level within 0.5 eV of the gap.", "Doping only moves the Fermi level in the static crystal's bands, which is crude at 10²¹ per cm³. Phonon drag and polarons are left out, and whether the crystal can be so doped or so heated isn't calculated.", "The remaining notes are on the crystal's structure and ground state.", "The gap in r²SCAN is typically 20 to 30% too narrow, by our tests."], "caution": "Some of these results are doubtful; see the notes after them.", "structure": {"cell": {"a": 11.143, "b": 5.88, "c": 4.92, "beta": 110.17}, "sites": [["Ca", "4i", 0.2771, 0, 0.8354], ["Ge", "2a", 0, 0, 0], ["Ge", "4h", 0, 0.2642, 0.5], ["O", "4i", 0.0972, 0, 0.4031], ["O", "4i", 0.3948, 0, 0.5387], ["O", "8j", 0.0983, 0.2205, 0.8899]], "relaxed_in": "r²SCAN", "starting_structure": "a calculated one from the Open Quantum Materials Database"}, "values": {"net_doping_per_cm3": [1e+18, 1e+19, 1e+20, 1e+21], "seebeck_coefficient_microvolt_per_K": {"300 K": [-375, -187, -56, null], "600 K": [-465, -271, -105, null], "900 K": [-519, -323, -144, null]}, "seebeck_coefficient_with_scattering_by_density_of_states_microvolt_per_K": {"300 K": [-326, -146, -34, null], "600 K": [-416, -224, -70, null], "900 K": [-468, -273, -102, null]}, "seebeck_coefficient_by_axis_microvolt_per_K": {"best conducting": {"300 K": [-376, -188, -57, null], "600 K": [-467, -272, -106, null], "900 K": [-521, -325, -146, null]}, "second": {"300 K": [-375, -187, -56, null], "600 K": [-465, -270, -104, null], "900 K": [-518, -322, -143, null]}, "third": {"300 K": [-375, -187, -55, null], "600 K": [-464, -270, -104, null], "900 K": [-518, -322, -143, null]}}, "conductivity_over_relaxation_time_1e18_per_ohm_m_s": {"300 K": [0.071, 0.7, 6.6, null], "600 K": [0.068, 0.68, 6.5, null], "900 K": [0.066, 0.66, 6.4, null]}, "conductivity_over_relaxation_time_by_axis_1e18_per_ohm_m_s": {"best conducting": {"300 K": [0.087, 0.87, 8.3, null], "600 K": [0.085, 0.85, 8.2, null], "900 K": [0.083, 0.83, 8.0, null]}, "second": {"300 K": [0.068, 0.68, 6.3, null], "600 K": [0.066, 0.66, 6.2, null], "900 K": [0.064, 0.63, 6.1, null]}, "third": {"300 K": [0.056, 0.56, 5.2, null], "600 K": [0.054, 0.54, 5.1, null], "900 K": [0.052, 0.52, 5.0, null]}}, "fermi_level_above_the_conduction_band_bottom_eV": {"300 K": [-0.05, 0.03, 0.19, null], "600 K": [-0.15, -0.02, 0.17, null], "900 K": [-0.27, -0.09, 0.15, null]}, "conductivity_mass_in_electron_masses": {"300 K": [0.4, 0.4, 0.43, null], "600 K": [0.41, 0.41, 0.43, null], "900 K": [0.42, 0.43, 0.44, null]}, "seebeck_mass_in_electron_masses": {"300 K": [0.4, 0.4, 0.41, null], "600 K": [0.4, 0.4, 0.41, null], "900 K": [0.41, 0.41, 0.42, null]}, "highest_power_factor_over_relaxation_time_1e10_W_per_m_K2_s": {"300 K": 2.7, "600 K": 7.4, "900 K": 13}, "doping_at_that_power_factor_per_cm3": {"300 K": 2e+19, "600 K": 6e+19, "900 K": 1e+20}, "seebeck_coefficient_at_that_power_factor_microvolt_per_K": {"300 K": -131, "600 K": -133, "900 K": -134}, "gap_of_these_bands_eV": 3.89}, "ground_state": {"method": "r²SCAN", "program": "dft", "energy_above_hull_meV_per_atom": 18, "magnetic_order": "none"}, "notes_on_the_results": {"notes": ["The bands have a gap of 3.89 eV, against a gap of 3.89 eV without spin–orbit coupling.", "Within 0.3 eV of their bottom, the conduction bands have minima at Γ (one valley).", "A null Seebeck coefficient at one doping is where the Fermi level would lie over 0.5 eV beyond the gap, which wasn't calculated."], "on_the_method": {"known_error": "In our only tests with gaps over 1 eV in r²SCAN, on three oxides and TiCoSb, whose gaps reach 2.2 eV, it fell short of all 14 measured coefficients, typically by a third."}}, "run_times": {"this_property": ["r²SCAN+SOC single point with band energies (13 atoms, 60 k-points, bands at 78 k-points): 11 s on 16 vCPUs (AMD EPYC).", "r²SCAN+SOC single point with band energies, 2 runs (13 atoms, 60 k-points): 3 s (bands at 47 k-points) and 4 s (bands at 249 k-points) on one H100 GPU.", "BoltzTraP2, band interpolation and Boltzmann transport (13 atoms, 11 bands, 334 irreducible k-points): 7 s on 4 vCPUs (AMD EPYC).", "BoltzTraP2, band interpolation and search for valleys (13 atoms, 11 bands, 334 irreducible k-points): 4 s on 4 vCPUs (Intel Xeon).", "Together these used 3.7 vCPU-minutes and 7 s of an H100."]}}